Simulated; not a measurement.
{"series": "CHCHCHCHCHCHCCH*, on the clean faces of conductors", "what_changes": "the face", "about": "These values are gathered from the members' own records, and the series may have further members that aren't given here. A pair of members is compared in the methods that have both. The methods disagree on it if two put it in opposite orders, each by more than any stated margin, and it's otherwise too close to tell if one is within that margin. Signs are counted likewise. A percentage is null where the mean size is within the margin. Agreement between methods doesn't show that they're right.", "quantities": [{"quantity": "the energy of 8 CH4(g) → CHCHCHCHCHCHCCH* + 12.5 H2(g), in eV", "methods_and_checks": ["Plane-wave PAW DFT. rev-vdW-DF2 made the structures and vibrations, from starts that learned potentials proposed, and r²SCAN+rVV10, optB88-vdW and RPBE are single points on those structures. optB88-vdW is close kin to rev-vdW-DF2, so their agreement shows little, and RPBE has no dispersion, so it binds large fragments too weakly. A star marks what is adsorbed. Each fragment is alone in its cell on a clean face, where a film that grows is crowded and rough. Energies are electronic, with no zero-point energy unless they say so. Against 9 binding energies of H, O and small molecules on Ru, Rh and Ir, derived from measurements, the mean absolute error was 0.33 eV (29% of the mean size) in rev-vdW-DF2, 0.49 (43%) in r²SCAN+rVV10, 0.33 (29%) in optB88-vdW and 0.29 (25%) in RPBE. In rev-vdW-DF2, all of them were too strong. RPBE's error is mostly that of NH₃ and two alkanes, which it binds too weakly or not at all. In rev-vdW-DF2, 7 differences between them of over 0.2 eV (0.61 on average) were 25% off, and 100% had the right sign. So rev-vdW-DF2 missed our pass mark (0.2 eV and 25%, with differences under 50% off and 85% right in sign). Trends between faces are barely tested. No measured case had a halogen, a precursor or a large ligand, or was on Mo or a compound."], "members": [{"member": "Cu(111)", "rev-vdW-DF2": 10.67, "r²SCAN+rVV10": 11.18, "optB88-vdW": 10.72, "RPBE": 13.54}, {"member": "θ-CuAl₂(001)", "rev-vdW-DF2": 8.29, "r²SCAN+rVV10": 9.52, "optB88-vdW": 7.96, "RPBE": 10.66}], "agreement": {"margin": 0.05, "all methods but RPBE": {"on_each_member's_sign": {"agree": 2, "disagree": 0}, "on_each_pair's_order": {"agree": 1, "disagree": 0}}, "all methods": {"on_each_member's_sign": {"agree": 2, "disagree": 0}, "on_each_pair's_order": {"agree": 1, "disagree": 0}}, "r²SCAN+rVV10 against rev-vdW-DF2": {"on_each_member's_sign": {"agree": 2, "disagree": 0}, "on_each_pair's_order": {"agree": 1, "disagree": 0}, "mean_difference": 0.87, "mean_absolute_difference_as_percent_of_the_mean_size": 9.2, "mean_absolute_difference_in_changes_between_members_as_percent_of_their_mean_size": 30.3}, "optB88-vdW against rev-vdW-DF2": {"on_each_member's_sign": {"agree": 2, "disagree": 0}, "on_each_pair's_order": {"agree": 1, "disagree": 0}, "mean_difference": -0.14, "mean_absolute_difference_as_percent_of_the_mean_size": 2.0, "mean_absolute_difference_in_changes_between_members_as_percent_of_their_mean_size": 16.0}, "RPBE against rev-vdW-DF2": {"on_each_member's_sign": {"agree": 2, "disagree": 0}, "on_each_pair's_order": {"agree": 1, "disagree": 0}, "mean_difference": 2.62, "mean_absolute_difference_as_percent_of_the_mean_size": 27.6, "mean_absolute_difference_in_changes_between_members_as_percent_of_their_mean_size": 21.0}}}]}